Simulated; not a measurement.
{"formula": "Ca2SiB2O7", "space_group": "P-42_1m", "property": "Seebeck coefficient against doping and temperature", "of": {"carriers": "holes"}, "method": {"name": "Boltzmann equation at a constant relaxation time, on HSE06's bands with spin–orbit coupling, as our own script fitted them to its levels and r²SCAN's", "program": "The DFT code and BoltzTraP2 26.3.1", "known_error": "In our only tests with gaps over 1 eV in r²SCAN, on three oxides and TiCoSb, whose gaps reach 2.2 eV, it fell short of all 14 measured coefficients, typically by a third."}, "notes": ["BoltzTraP2 interpolated the bands from 87 k-points that symmetry leaves distinct, and misses further points near the edges by about 2 meV.", "Each mass is that of one parabolic band with as many holes and the same conductivity or Seebeck coefficient.", "The values without an axis are for grains of all orientations side by side.", "While one sign of carrier conducts, the coefficient depends on how the relaxation time changes with energy, and not on its length. The second set of values has scattering in proportion to the density of states, which in doped crystals missed measurements by more, nearly always falling short, and sometimes had the wrong sign.", "Doping only moves the Fermi level in the static crystal's bands, which is crude at 10²¹ per cm³. Phonon drag and polarons are left out, and whether the crystal can be so doped or so heated isn't calculated.", "The remaining notes are on the crystal's structure and ground state.", "The gap in r²SCAN is typically 20 to 30% too narrow, by our tests."], "caution": "Some of these results are doubtful; see the notes after them.", "structure": {"cell": {"a": 7.103, "c": 4.806}, "sites": [["Ca", "4e", 0.1604, 0.6604, 0.4895], ["Si", "2a", 0, 0, 0], ["B", "4e", 0.3671, 0.8671, 0.0381], ["O", "2c", 0, 0.5, 0.8413], ["O", "4e", 0.3559, 0.8559, 0.7513], ["O", "8f", 0.0788, 0.1763, 0.813]], "relaxed_in": "r²SCAN", "starting_structure": "a measured one from the Crystallography Open Database"}, "values": {"net_doping_per_cm3": [1e+18, 1e+19, 1e+20, 1e+21], "seebeck_coefficient_microvolt_per_K": {"300 K": [807, 609, 411, 213], "600 K": [859, 661, 462, 264], "900 K": [896, 698, 499, 301]}, "seebeck_coefficient_with_scattering_by_density_of_states_microvolt_per_K": {"300 K": [769, 570, 373, 182], "600 K": [847, 649, 451, 255], "900 K": [901, 703, 505, 309]}, "seebeck_coefficient_by_axis_microvolt_per_K": {"a": {"300 K": [814, 616, 418, 219], "600 K": [852, 653, 455, 255], "900 K": [877, 679, 480, 281]}, "c": {"300 K": [789, 591, 392, 196], "600 K": [878, 680, 482, 288], "900 K": [936, 738, 540, 344]}}, "conductivity_over_relaxation_time_1e18_per_ohm_m_s": {"300 K": [0.004, 0.04, 0.4, 3.8], "600 K": [0.0026, 0.026, 0.26, 2.5], "900 K": [0.002, 0.02, 0.2, 1.9]}, "conductivity_over_relaxation_time_by_axis_1e18_per_ohm_m_s": {"a": {"300 K": [0.0044, 0.044, 0.43, 4.2], "600 K": [0.0029, 0.029, 0.28, 2.7], "900 K": [0.0021, 0.021, 0.2, 2.0]}, "c": {"300 K": [0.0034, 0.034, 0.33, 3.0], "600 K": [0.0021, 0.021, 0.21, 2.0], "900 K": [0.0019, 0.019, 0.19, 1.9]}}, "fermi_level_below_the_valence_band_top_eV": {"300 K": [-0.19, -0.13, -0.07, 0.0], "600 K": [-0.43, -0.31, -0.19, -0.07], "900 K": [-0.68, -0.51, -0.33, -0.14]}, "conductivity_mass_in_electron_masses": {"300 K": [7.0, 7.0, 7.0, 7.5], "600 K": [11, 11, 11, 11], "900 K": [14, 14, 14, 15]}, "seebeck_mass_in_electron_masses": {"300 K": [11, 11, 11, 11], "600 K": [8.5, 8.5, 8.5, 8.2], "900 K": [7.5, 7.5, 7.5, 7.4]}, "highest_power_factor_over_relaxation_time_1e10_W_per_m_K2_s": {"300 K": 17, "600 K": 17, "900 K": 18}, "doping_at_that_power_factor_per_cm3": {"300 K": 1e+21, "600 K": 1e+21, "900 K": 1e+21}, "seebeck_coefficient_at_that_power_factor_microvolt_per_K": {"300 K": 213, "600 K": 264, "900 K": 301}, "gap_of_these_bands_eV": 7.72}, "ground_state": {"method": "r²SCAN", "program": "dft", "energy_above_hull_meV_per_atom": 0, "magnetic_order": "none"}, "notes_on_the_results": {"notes": ["The holes are so heavy that they may hop rather than move in bands, which the calculation assumes.", "The bands are r²SCAN's, corrected by a fit to HSE06's own levels at 37 k-points. Near the edges the fit misses a point that is left out of it by about 3 meV, on average.", "The bands have a gap of 7.72 eV, against a gap of 6.61 eV in r²SCAN with spin–orbit coupling.", "Within 0.3 eV of their top, the valence bands have maxima at M (one valley, shared by 2 bands), at Z (one valley, 0.01 eV lower), at R (2 valleys, 0.04 eV lower), at Z (one valley, 0.11 eV lower) and further off at other points. Valleys with a barrier of under 15 meV between them count as one.", "The highest power factor is sought among the dopings of 10¹⁷ to 10²¹ per cm³ that give the coefficient the carriers' own sign, and leave the Fermi level within 0.5 eV of the gap. At 300, 600 and 900 K it is still rising at one of those limits."]}, "run_times": {"this_property": ["r²SCAN+SOC single point with band energies, 5 runs (24 atoms, 48 k-points): from 17 s (bands at 7 k-points) to 81 s (bands at 77 k-points) on 16 vCPUs (AMD EPYC), summing to 2.8 min.", "Gaussian-process model of a hybrid's correction to the bands, 3 runs: 1 to 2 s each on 4 vCPUs (Intel Xeon), summing to 4 s.", "HSE06+SOC single point with band energies, 2 runs (24 atoms, 16 k-points, light settings): 2.6 min (bands at 12 k-points) and 4.3 min (bands at 18 k-points) on 16 vCPUs (AMD EPYC).", "BoltzTraP2, band interpolation and Boltzmann transport (24 atoms, 28 bands, 87 irreducible k-points): 6 s on 4 vCPUs (Intel Xeon).", "BoltzTraP2, band interpolation and search for valleys (24 atoms, 28 bands, 87 irreducible k-points): 2 s on 4 vCPUs (Intel Xeon).", "Together these used 2.6 vCPU-hours."]}}